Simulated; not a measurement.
{"material": "amorphous Ge₁₂As₇S₈₁", "nominal_atomic_percent": {"As": 7.0, "Ge": 12.0, "S": 81.0}, "how_its_cells_were_made": "A learned potential (a NEP) cooled 6 melts of about 100 atoms (starting temperature 1200 K) at 0.7 K/ps, under 0.3 GPa, and another, PET-MAD, annealed them. VASP, in r²SCAN+rVV10 without spin, then relaxed each glass's atoms and volume at 0 K. The melts were cooled under a load, which was chosen to bring six trial glasses near their measured densities. So fast a quench leaves more disorder than a real glass has, and the composition may really crystallise or unmix.", "cell": "Number 2 of 6. One cell's values scatter about the glass's.", "atoms_in_the_cell": {"As": 8, "Ge": 12, "S": 82}, "structure": {"method": "A learned potential's quench, last relaxed in r²SCAN+rVV10 by our DFT code.", "cubic_cell_side_angstrom": 13.971, "positions_angstrom": {"As": [[13.44, 13.09, 1.63], [12.73, 10.66, 7.47], [1.5, 7.77, 3.85], [12.81, 7.41, 2.22], [12.76, 8.82, 11.4], [5.93, 13.8, 6.14], [12.37, 2.41, 11.04], [8.03, 7.48, 9.27]], "Ge": [[5.91, 10.93, 4.06], [2.88, 6.62, 8.65], [1.57, 7.03, 12.09], [12.19, 12.45, 4.77], [0.43, 0.65, 6.55], [5.94, 10.82, 0.68], [2.91, 13.87, 0.93], [4.97, 2.02, 8.61], [9.77, 1.04, 12.83], [1.17, 8.35, 7.09], [1.69, 1.35, 10.02], [7.51, 9.66, 6.67]], "S": [[11.37, 10.57, 5.66], [4.4, 2.89, 6.62], [10.98, 8.69, 2.77], [0.13, 12.24, 3.68], [7.56, 11.42, 8.05], [9.58, 5.86, 5.15], [12.31, 10.96, 10.71], [2.3, 13.16, 10.11], [10.04, 7.05, 10.26], [8.0, 9.37, 10.57], [5.0, 6.0, 8.23], [13.87, 3.48, 4.71], [9.55, 0.87, 10.61], [13.81, 5.92, 13.04], [6.23, 8.83, 1.67], [5.36, 13.89, 12.51], [10.67, 13.17, 3.28], [2.7, 11.63, 1.08], [0.93, 0.83, 1.37], [6.89, 3.08, 9.16], [10.06, 4.73, 3.47], [4.86, 5.5, 2.1], [2.69, 8.83, 8.66], [11.92, 0.61, 2.46], [8.02, 10.47, 4.65], [4.81, 7.69, 12.26], [11.55, 0.34, 10.47], [6.82, 5.34, 2.68], [6.09, 12.31, 2.32], [13.34, 3.69, 2.8], [11.0, 2.57, 7.84], [10.37, 12.93, 13.58], [7.89, 1.83, 13.81], [10.47, 9.63, 13.7], [9.78, 5.33, 11.34], [3.45, 0.68, 12.87], [2.03, 5.6, 10.43], [13.05, 8.45, 7.83], [1.01, 12.35, 8.73], [7.74, 2.86, 7.25], [1.02, 9.12, 11.62], [0.99, 4.85, 1.99], [5.28, 6.92, 6.4], [9.04, 8.2, 7.32], [6.59, 10.55, 9.67], [7.76, 2.34, 3.48], [1.55, 9.58, 5.31], [11.48, 2.46, 13.16], [3.29, 7.14, 13.53], [0.46, 1.79, 11.83], [0.67, 8.76, 1.99], [4.36, 3.89, 0.94], [3.96, 10.99, 13.56], [11.17, 5.61, 6.43], [10.52, 4.48, 8.05], [4.89, 9.1, 3.22], [0.88, 4.39, 0.02], [8.77, 12.39, 0.7], [12.51, 9.48, 13.57], [13.42, 6.94, 4.36], [5.37, 8.94, 6.76], [0.42, 2.05, 8.32], [12.28, 13.94, 6.45], [11.11, 10.81, 9.07], [1.2, 1.82, 4.81], [6.59, 1.53, 12.21], [4.65, 11.97, 5.57], [9.17, 1.49, 7.23], [4.2, 1.18, 5.49], [5.68, 5.99, 11.46], [3.38, 2.66, 2.3], [6.84, 4.99, 12.82], [4.38, 0.86, 2.34], [9.8, 2.79, 3.97], [9.96, 8.16, 1.08], [1.57, 6.16, 6.89], [8.7, 5.86, 13.02], [1.76, 12.86, 6.86], [6.76, 3.92, 4.22], [3.59, 2.56, 10.25], [7.58, 11.33, 13.23], [5.39, 13.83, 8.36]]}}, "density": {"method": "The volume that VASP's r²SCAN+rVV10 gave after the learned potential's quench.", "known_error": "It was about 4% under the measured density in 32 chalcogenide glasses and films.", "g_per_cm3": 2.5}, "thermal_conductivity": {"method": "Calculated by the harmonic theory of Allen and Feldman, in r²SCAN+rVV10 without spin, by our plane-wave PAW DFT code. That relaxed the cell's atoms again at its volume, to 0.003 eV/Å, and found its force constants by perturbation theory, at 300 eV and Γ. They were interpolated to 4×4×4 wavevectors, with the long-ranged forces of the Born charges. A mode's diffusivity sums its couplings to the others by the heat flux, and we gave that sum's delta function a Gaussian's standard deviation of 0.62 meV, which is four spacings of the lower half of the modes. The modes have Bose–Einstein statistics, and the structure is frozen at every temperature. Anharmonicity, the long free paths of sound waves, any electrons' heat and a film's interfaces are left out.", "known_error": "It usually reads low, and it failed its check on changes. For about 35 chalcogenide glasses and films at room temperature, it gave a median of about 0.75 of the measured value, and 0.6 to 1.15 for eight in ten. Most bulk selenides read about 0.7, as did Ge₂Sb₂Te₅, the best-measured film, while one laboratory's films and two Te-rich glasses mostly read high. It followed the changes among bulk Ge–Ga–Se glasses, but among like tellurides it did worse than assuming none. Other temperatures are unchecked, and many such glasses soften or crystallise below 600 K.", "at_300_k_w_per_m_k": 0.178, "along_x_y_and_z_at_300_k_w_per_m_k": [0.184, 0.139, 0.21], "by_temperature_w_per_m_k": {"100 K": 0.151, "150 K": 0.165, "200 K": 0.172, "250 K": 0.175, "300 K": 0.178, "400 K": 0.18, "500 K": 0.181, "600 K": 0.182}}, "dielectric_response": {"method": "Perturbation theory in r²SCAN+rVV10 by our DFT code, on one shifted k-point, with the ions' part from the harmonic modes at Γ. One soft mode can dominate that part in a cell.", "known_error": "These weren't checked against measurements, and defect levels in a quenched cell's gap can inflate them. In 99 chalcogenide cells the electronic constant was a median 6% above that of a method in VASP, and the static one 9%.", "electronic_dielectric_constant": 4.88, "static_dielectric_constant": 5.93, "mean_born_charges_e": {"As": 1.63, "Ge": 2.52, "S": -0.53}}, "run_times": ["r²SCAN+rVV10 relaxation, perturbation theory with a field and Allen–Feldman sums in our DFT code (102 atoms): 526 s on 16 vCPUs (AMD EPYC)."]}